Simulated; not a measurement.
{"formula": "LaGa2", "space_group": "P6/mmm", "property": "surface energy and work function", "of": {"face": "(0 0 0 1)", "terminations": ["La, with 2 Ga at 2.24 Å beneath it as cut", "2 Ga, with La at 2.24 Å beneath it as cut"]}, "method": {"name": "r²SCAN on a slab", "program": "dft", "known_error": "In our r²SCAN tests, work functions were 0.2 eV too low on average and up to 0.7 (37 faces of 16 crystals), and five elements' mean surface energies within 21% of measurement; compounds' are untested."}, "notes": ["The surface stress is rough: in our test on one face of a metal, it went from 0.8 to 1.9 N/m with the mesh and the thickness.", "The cut breaks 37.5 La–Ga (3.35 Å) bonds per nm², for the two new faces together.", "The slab's two sides differ, so its energy and stress are their means, and any pair of numbers is in the order of the terminations.", "The slab is bare and stoichiometric. A learned potential (PET-OMat) chose its cut and starting positions, from which r²SCAN relaxed it, with its middle held. A reconstruction may have been missed, and no other thickness was tried."], "structure": {"cell": {"a": 4.296, "c": 4.49}, "sites": [["La", "1a", 0, 0, 0], ["Ga", "2d", "1/3", "2/3", 0.5]], "relaxed_in": "r²SCAN", "starting_structure": "a measured one from the Crystallography Open Database", "slab": {"atoms": 12, "thickness_A": 18.0, "surface_cell": {"a": 4.3, "b": 4.3, "gamma": 120.0}}}, "values": {"mean_surface_energy_J_per_m2": 1.4, "work_function_eV": [3.28, 4.34], "mean_tensile_surface_stress_averaged_over_directions_N_per_m": -0.1, "outer_atoms_move_out_from_slab_middle_A": [{"La": -0.14}, {"Ga": -0.25}]}, "ground_state": {"method": "r²SCAN", "program": "dft", "energy_above_hull_meV_per_atom": 0, "magnetic_order": "none"}, "run_times": {"this_property": ["The learned potential PET-OMat, first guess at the structure, which DFT may not use (3 atoms): 7 s on 4 vCPUs (Intel Xeon).", "The learned potential PET-OMat, screening and relaxations of candidate slabs, 3 runs (at most 112 atoms): from 23 s (1 face) to 1.8 min (12 faces) on 16 vCPUs (AMD EPYC), summing to 2.6 min.", "r²SCAN relaxation in a fixed cell, 3 runs (cell with vacuum): from 10 s (12 atoms, 81 k-points, 4 steps) to 51 s (24 atoms, 45 k-points, 6 steps) on 16 vCPUs (AMD EPYC), summing to 1.8 min.", "r²SCAN single point, 2 runs (cell with vacuum): 27 s (15 atoms, 169 k-points) and 63 s (24 atoms, 91 k-points) on 16 vCPUs (AMD EPYC).", "r²SCAN single point, 4 runs: from 8 s (3 atoms, 2,535 k-points) to 57 s (3 atoms, 3,887 k-points) on 4 vCPUs (AMD EPYC), summing to 2.2 min.", "Together these used 1.7 vCPU-hours.", "These runs were for 3 cuts of its faces together."]}}